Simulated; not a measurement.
{"formula": "Zn2As2O7", "space_group": "C2/c", "property": "point defect", "of": {"defect": "As on Zn's site", "site": ["Zn", "8f", 0.0158, 0.1853, 0.0377]}, "method": {"name": "DD-RSH-CAM supercell at one k-point, with the atoms held where r²SCAN left them after a search in PBEsol, and corrected for its size", "program": "VASP 6.6.1, with our DFT code for the band gap and the permittivities, and pydefect 0.10.1 for the correction"}, "notes": ["Only the nearest neighbours are listed, so longer bonds may be left out.", "In our tests on nine oxides of Zn, Cd or main-group metals, DD-RSH-CAM's gap was always wider than the measured one, by 0.7 eV on average. So this gap may be too wide, and levels may lie nearer one edge or both than is given.", "The remaining notes are on the crystal's structure and ground state.", "The gap in r²SCAN is typically 20 to 30% too narrow, by our tests."], "caution": "Some of these results are doubtful; see the notes after them.", "values": {"host_band_gap_eV": 6.41, "stable_charges": null, "transition_levels": [{"charges": "+3/+1", "above_valence_band_eV": null, "below_conduction_band_eV": null}, {"charges": "+1/0", "above_valence_band_eV": null, "below_conduction_band_eV": null}]}, "structure": {"cell": {"a": 20.171, "b": 8.422, "c": 9.659, "beta": 100.04}, "sites": [["Zn", "8f", 0.0158, 0.1853, 0.0377], ["Zn", "8f", 0.164, 0.3152, 0.1651], ["Zn", "8f", 0.1845, 0.3136, 0.7078], ["As", "8f", 0.0684, 0.4832, 0.8679], ["As", "8f", 0.0984, 0.0017, 0.3135], ["As", "8f", 0.2408, 0.0186, 0.539], ["O", "4e", 0, 0.5942, 0.25], ["O", "8f", 0.0315, 0.0123, 0.8956], ["O", "8f", 0.0517, 0.3473, 0.4411], ["O", "8f", 0.0861, 0.3337, 0.984], ["O", "8f", 0.0925, 0.1597, 0.2056], ["O", "8f", 0.1159, 0.1611, 0.7331], ["O", "8f", 0.1306, 0.4986, 0.7728], ["O", "8f", 0.1603, 0.0617, 0.4535], ["O", "8f", 0.2071, 0.4916, 0.5785], ["O", "8f", 0.2372, 0.1544, 0.1243], ["O", "8f", 0.2443, 0.3263, 0.3517]], "relaxed_in": "r²SCAN", "starting_structure": "a measured one from the Crystallography Open Database"}, "ground_state": {"method": "r²SCAN", "program": "our DFT code", "energy_above_hull_meV_per_atom": 0, "magnetic_order": "none"}, "notes_on_the_results": {"notes": ["Charges from +3 to +1 were calculated, in a supercell of 66 atoms whose images lie 8.4 Å apart. There, at one mean-value k-point, away from Γ, VASP relaxed 13 defect structures with PBEsol, and then, with r²SCAN, the best at each charge that the defect held. A relaxation stops, often at its first step in the second functional, once it is predicted to gain under 4 meV more in the first or 8 meV in the second, and that gain is counted. One that runs out of steps may have up to 50 meV left. The size correction (after Kumagai and Oba) uses a static permittivity of 8.3 to 11.3 by axis. Of three sites it is on the one that is lowest at a charge of +3, by 0.06 and 0.32 eV in PBEsol. Its other charges were started only there, and on another site its levels may differ.", "VASP then ran DD-RSH-CAM on three of the defect's structures and on the perfect cell, with the atoms held. Those are the states that were stable in r²SCAN or might become so, and the hybrid hasn't tested any other charge. The valence-band top is the perfect cell's highest level, moved by r²SCAN's step from its k-point to the true top, and the gap of 6.4 eV is DD-RSH-CAM's by our DFT code. DD-RSH-CAM's share of exact exchange falls from 100% at short range to 29% at long range, which is the inverse of the crystal's electronic permittivity, and is half way between at 0.3 Å.", "The study in r²SCAN has these doubts. At a charge of +3, but for the move of the valence-band top to HSE06's, holes are bound hardly more deeply than in the perfect crystal, if at all, and may lie on the host. So that charge isn't counted. Whether a charge more positive than +1 is stable isn't known, since that turns on an energy that this method can't give. No charge more negative than +1 was calculated. The defect may rearrange again to take more carriers, so which of those are stable isn't known. The hybrid ran only on its structures, so a level beside a charge of +3 and 0 isn't settled here either.", "As the Fermi level rises through the gap, the defect's charge seems to go from +3 to +1, then 0. (+3/+1) isn't settled, and came out 2.60 eV above the valence-band top and 3.81 eV below the conduction-band bottom. It takes more than one electron at once (negative U), and there the charge +2 lies 0.19 eV higher. (+1/0) is shallow: no supercell had that charge, and a hydrogen-like model with a calculated band mass of 0.33 free-electron masses binds it by roughly 0.052 eV. No negative state was found to be stable in the gap.", "Counting from the valence-band top, the study from r²SCAN's energies, in HSE06's gap of 4.2 eV, has (+3/+1) at 1.08 eV; (+1/0) shallow, about 0.052 eV from the conduction-band bottom by a hydrogen-like model. That puts (+3/+1) 3.12 eV below HSE06's conduction-band bottom. Not all of that study's levels are settled.", "At a charge of +3, it has 5 O at 1.76 to 1.89 Å, where Zn had 5 O at 1.96 to 2.07 Å. At a charge of +1, it has 5 O at 1.94 to 2.22 Å, where Zn had 5 O at 1.96 to 2.07 Å.", "At a charge of +3, DD-RSH-CAM leaves a force of 1.8 eV/Å, net of any in the perfect cell, on an atom, so that state might gain up to some tenths of an eV by relaxing.", "No run was made at a charge of 0, so a deeper state there isn't ruled out. No run was made at a negative charge, since the search stops where PBEsol shows no level of the defect's own for more electrons, so such a state isn't ruled out. No search was made for a distortion that traps its electron on the host's atoms, and one so light is taken to stay free."], "on_the_method": {"known_error": "This sort of defect wasn't checked systematically, but donors' levels deeper than 0.1 eV were 0.4 eV from measured ones on average, and anion vacancies' 0.2 eV."}}, "run_times": {"this_property": ["Our DFT code, r²SCAN DFPT permittivity and Born charges with their ground state (66 atoms, 30 k-points, further k-points of its own for the field's response): 1.8 min on 16 vCPUs (AMD EPYC).", "Our DFT code, RPA@r²SCAN dielectric matrix at one q-point with its ground state (66 atoms, 1 k-point, 3,370 empty bands, 100 eV screening cutoff): 5.2 min on 16 vCPUs (AMD EPYC).", "Our DFT code, DD-RSH-CAM single point (66 atoms, 9 k-points): 4.8 min on 32 vCPUs (AMD EPYC).", "Our DFT code, DD-RSH-CAM's screened stand-in single point with band energies (66 atoms, 9 k-points, bands at 1 k-point): 6.2 min on 32 vCPUs (AMD EPYC).", "Our DFT code, r²SCAN single point (66 atoms, 15 k-points): 12 s on 16 vCPUs (AMD EPYC).", "Our DFT code, HSE06 single point with band energies (66 atoms, 9 k-points, bands at 1 k-point): 3.9 min on 32 vCPUs (AMD EPYC).", "Our DFT code, r²SCAN single point with band energies (66 atoms, 30 k-points, bands at 4 k-points): 25 s on 16 vCPUs (AMD EPYC).", "Our DFT code, r²SCAN DFPT Γ-point phonons, permittivity and Born charges with their ground state (66 atoms, 30 k-points, further k-points of its own for the field's response): 12 min on 16 vCPUs (AMD EPYC).", "pydefect, finite-size charge corrections, 19 runs: 2 to 3 s each on 4 vCPUs (AMD EPYC), summing to 41 s.", "Its runs, timed or not, include those on the perfect crystal, and the semilocal search for the defect's structures."]}}